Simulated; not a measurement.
{"fragment": "N2", "formula": "N2", "face": "Al₃Ti(110)", "about": "Part of a network of reactions for the thermal atomic layer deposition of Al3Ti on itself. The slab was cut from the crystal at rev-vdW-DF2's lattice (a = 3.833, c = 8.610 Å), and is 8.1 Å thick, with its lowest 57% of atoms held and Al outermost. In rev-vdW-DF2 it had the lowest surface energy of 23 endings of 9 low-index faces that aren't polar, each in its smallest cell, at chemical potentials midway between those of the film's equilibria with its two neighbouring solids. In rev-vdW-DF2's tests of this slab with Cl, CO and an adatom, a finer k-mesh than the energies' moved an energy of adsorption by up to 0.03 eV (1.9%), a wider cell (where the site was the same) by 0.007 eV (0.5%), and more held layers by 0.07 eV (4.5%), where the percentages are of those energies' mean size.", "method": "Plane-wave PAW DFT. rev-vdW-DF2 made the structures and vibrations, from starts that learned potentials proposed, and r²SCAN+rVV10, optB88-vdW and RPBE are single points on those structures. optB88-vdW is close kin to rev-vdW-DF2, so their agreement shows little, and RPBE has no dispersion, so it binds large fragments too weakly. A star marks what is adsorbed. Each fragment is alone in its cell on a clean face, where a film that grows is crowded and rough. Energies are electronic, with no zero-point energy unless they say so. The slab is Al66Ti18, with its lowest 48 atoms held, in a cell of 1.40 nm² by 25 Å, with a dipole correction. Its k-mesh is 2×2 shifted for structures and 3×3 shifted for energies, which are extrapolated from a Gaussian smearing of 0.2 eV. Each energy had a search for lower electronic states. rev-vdW-DF2's also tested for a magnet, and the other methods have spin only where it found one. Free molecules and solids were relaxed in rev-vdW-DF2 too, in cells and meshes of their own, and each method has one cutoff for them and the slab. Atoms count as bonded within 1.22 times the sum of their covalent radii plus 0.1 Å, and hollows of different stacking aren't told apart. Wavenumbers are with the slab held still, so by the reduced mass the stretch of a bond to one of its atoms is too low, by up to about half where that atom is much the lighter.", "search": "The learned potential PET-MAD relaxed 40 starts, which were made by docking it at random sites. It then tried 16 changes to the lowest. Another learned potential relaxed 48 more starts. DFT relaxed 2 of the proposed structures.", "known_errors": ["Against 9 binding energies of H, O and small molecules on Ru, Rh and Ir, derived from measurements, the mean absolute error was 0.33 eV (29% of the mean size) in rev-vdW-DF2, 0.49 (43%) in r²SCAN+rVV10, 0.33 (29%) in optB88-vdW and 0.29 (25%) in RPBE. In rev-vdW-DF2, all of them were too strong. RPBE's error is mostly that of NH₃ and two alkanes, which it binds too weakly or not at all. In rev-vdW-DF2, 7 differences between them of over 0.2 eV (0.61 on average) were 25% off, and 100% had the right sign. So rev-vdW-DF2 missed our pass mark (0.2 eV and 25%, with differences under 50% off and 85% right in sign). Trends between faces are barely tested. No measured case had a halogen, a precursor or a large ligand, or was on Mo or a compound.", "A random 75 early fragments were searched again, about three times as hard and from another seed. In rev-vdW-DF2 that found a state over 0.1 eV lower (3% of a mean formation energy) in 6 of them, by at most 0.8 eV. The larger ones among them had had about 50 to 65 starts on PET-MAD, where later ones have 112."], "adsorption_energy_eV": {"reaction": "N2(g) → N2*", "rev-vdW-DF2": -0.74, "r²SCAN+rVV10": -0.68, "optB88-vdW": -0.79, "RPBE": 0.15, "range": "0.94 eV, 159% of their mean size (0.11 eV without RPBE)", "signs": "differ, but only by RPBE's"}, "formation_energy_eV": {"reaction": "2 NH3(g) → N2* + 3 H2(g)", "rev-vdW-DF2": 0.95, "r²SCAN+rVV10": 1.31, "optB88-vdW": 0.75, "RPBE": 1.76, "range": "1.01 eV, 85% of their mean size (0.56 eV without RPBE)", "signs": "agree"}, "desorption": {"about": "Whole, by detailed balance with an ideal gas, assuming that every collision sticks with no barrier, on 15 sites a nm². It may react sooner. The adsorbate's atoms vibrate harmonically on a rigid slab, with imaginary modes and those under 50 cm⁻¹ raised to that, which understates the entropy of what is loosely bound.", "°C": [200, 300, 400], "rev-vdW-DF2_zero_point_change_on_adsorbing_eV": 0.04, "free_energy_of_adsorption_at_10_Pa_eV": {"rev-vdW-DF2": [0.47, 0.72, 0.97], "r²SCAN+rVV10": [0.52, 0.78, 1.03], "optB88-vdW": [0.41, 0.66, 0.91]}, "log10_rate_constant_per_s": {"rev-vdW-DF2": [9.2, 10.5, 11.4], "r²SCAN+rVV10": [9.8, 11.0, 11.8], "optB88-vdW": [8.6, 10.0, 10.9], "range": [1.2, 1.0, 0.9]}, "unbound_at_this_structure_or_too_weakly_bound_for_a_rate_in": ["RPBE"]}, "in_rev-vdW-DF2": {"bonded": "N to 2 Al and 1 Ti (×2)", "bonds_to_the_slab_Å": {"N1–Al(s)": [1.95, 1.95], "N1–Ti(s)": [2.14], "N2–Al(s)": [1.95, 1.95], "N2–Ti(s)": [2.14]}, "own_bonds_Å": {"N1–N2": 1.44}, "bader_charge_e": -2.83, "bader_charges_e": {"N1": -1.42, "N2": -1.42}, "work_function_eV": {"clean": 4.3, "with_it": 4.3}, "d_band_centre_of_the_bonded_atoms_when_clean_eV": 1.23, "largest_move_of_a_slab_atom_Å": 0.25, "wavenumbers_cm-1": "374 378 408 425 553 807", "poses_and_their_eV_above_it_on_the_structures_mesh": [["N to 2 Al and 1 Ti (×2)", 0.0], ["no bond to the slab", 0.65]], "structure_Å": "N1 0.00 0.00 0.65; N2 0.00 1.44 0.65; Ti(s) 0.00 0.72 -1.37; Al(s) -1.42 -1.23 0.11; Al(s) 1.42 -1.23 0.11; Al(s) 1.42 2.66 0.11; Al(s) -1.42 2.66 0.11"}, "run_times": ["a search for a fragment's poses with the learned potential PET-MAD (86 atoms): 210 s on 16 vCPUs (AMD EPYC).", "relaxations with a learned potential, and not DFT (86 atoms): 5 s on one shared H100.", "rev-vdW-DF2 relaxation of a slab, 3 runs (84 to 86 atoms): 22 to 242 s each on 16 vCPUs (AMD EPYC, Intel Xeon).", "rev-vdW-DF2 single point on a slab, with a search for lower electronic states, 3 runs (84 to 86 atoms): 16 to 235 s each on 16 vCPUs (AMD EPYC).", "r²SCAN+rVV10 single point on a slab, with a search for lower electronic states, 2 runs (84 to 86 atoms): 87 to 251 s each on 16 vCPUs (AMD EPYC, Intel Xeon).", "optB88-vdW single point on a slab, with a search for lower electronic states, 2 runs (84 to 86 atoms): 23 to 32 s each on 16 vCPUs (AMD EPYC).", "RPBE single point on a slab, with a search for lower electronic states, 2 runs (84 to 86 atoms): 21 to 72 s each on 16 vCPUs (AMD EPYC, Intel Xeon).", "rev-vdW-DF2 force constants of an adsorbate by finite differences in the DFT code (86 atoms): 358 s on 16 vCPUs (Intel Xeon)."]}